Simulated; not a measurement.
{"series": "Core levels after adsorption of HfCp(NMe2)3 on hydroxylated amorphous oxides", "what_changes": "the oxide", "about": "These values are gathered from the members' own records, and the series may have further members that aren't given here. A pair of members is compared in the methods that have both. The methods disagree on it if two put it in opposite orders, each by more than any stated margin, and it's otherwise too close to tell if one is within that margin. Signs are counted likewise. A percentage is null where the mean size is within the margin. Agreement between methods doesn't show that they're right.", "quantities": [{"quantity": "Hf 4f7/2 binding energy from the clean face's vacuum level, in eV", "methods_and_checks": ["Plane-wave PAW DFT in VASP 6.6.1, as the difference of total energies with and without a core hole, corrected on a surface for the hole's periodic images. Each functional takes the same structure, which r²SCAN+rVV10 in our DFT code relaxed, mostly from a learned potential's proposal. Each element's binding energies are tied to one measured line, so the functionals' agreement on their size shows little, and it's their changes between members that test them. The runs have a frozen core, and on our test molecules r²SCAN's 2p shifts of Al, Si, P and S were on average 6 to 7% larger than all-electron PySCF's, by up to 0.6 eV, and some metals' were off by as large a share or more. A small shift whose initial- and final-state parts nearly cancel can be off by a larger one. A member with unlike atoms of an element gives the sort that its note names. Unless the quantity names an element, that atom can be of another element from one member to the next, as the one that binds comes first. Outside metals each face has its own zero, its vacuum level, so a change of binding energy between faces includes that of their potentials, and spectra wouldn't show it as it stands. Members can differ in their site and coverage, and their own records have the known errors."], "members": [{"member": "amorphous SiO₂ with 4.1 OH per nm²", "note": "4f7/2 of Hf in HfCp(NMe2)3 (which has no bond to the surface), bonded to 3 N and 5 C; its sort is unchecked against measurements", "r²SCAN": 21.34, "HSE06": 21.29, "PBEsol": 21.03}, {"member": "amorphous InGaZnO₄ with 6.9 OH per nm²", "note": "4f7/2 of Hf in HfCp(NMe2)3, bonded to 3 N and 5 C, and to O of the surface; its sort is unchecked against measurements", "r²SCAN": 20.87, "HSE06": 20.84, "PBEsol": 20.49}, {"member": "amorphous HfO₂ with 6.7 OH per nm²", "note": "4f7/2 of Hf in HfCp(NMe2)3, bonded to 3 N and 5 C, and to O of the surface; its sort is unchecked against measurements", "r²SCAN": 20.61, "HSE06": 20.62, "PBEsol": 20.25}], "agreement": {"margin": 0.1, "all methods": {"on_each_member's_sign": {"agree": 3, "disagree": 0}, "on_each_pair's_order": {"agree": 3, "disagree": 0}}, "HSE06 against r²SCAN": {"on_each_member's_sign": {"agree": 3, "disagree": 0}, "on_each_pair's_order": {"agree": 3, "disagree": 0}, "mean_difference": -0.0233, "mean_absolute_difference_as_percent_of_the_mean_size": 0.1, "mean_absolute_difference_in_changes_between_members_as_percent_of_their_mean_size": 8.2}, "PBEsol against r²SCAN": {"on_each_member's_sign": {"agree": 3, "disagree": 0}, "on_each_pair's_order": {"agree": 3, "disagree": 0}, "mean_difference": -0.35, "mean_absolute_difference_as_percent_of_the_mean_size": 1.7, "mean_absolute_difference_in_changes_between_members_as_percent_of_their_mean_size": 9.6}}}, {"quantity": "shift from free HfCp(NMe2)3's Hf bonded to 3 N and 5 C, in eV", "methods_and_checks": ["Plane-wave PAW DFT in VASP 6.6.1, as the difference of total energies with and without a core hole, corrected on a surface for the hole's periodic images. Each functional takes the same structure, which r²SCAN+rVV10 in our DFT code relaxed, mostly from a learned potential's proposal. Each element's binding energies are tied to one measured line, so the functionals' agreement on their size shows little, and it's their changes between members that test them. The runs have a frozen core, and on our test molecules r²SCAN's 2p shifts of Al, Si, P and S were on average 6 to 7% larger than all-electron PySCF's, by up to 0.6 eV, and some metals' were off by as large a share or more. A small shift whose initial- and final-state parts nearly cancel can be off by a larger one. A member with unlike atoms of an element gives the sort that its note names. Unless the quantity names an element, that atom can be of another element from one member to the next, as the one that binds comes first. Outside metals each face has its own zero, its vacuum level, so a change of binding energy between faces includes that of their potentials, and spectra wouldn't show it as it stands. Members can differ in their site and coverage, and their own records have the known errors."], "members": [{"member": "amorphous SiO₂ with 4.1 OH per nm²", "note": "4f7/2 of Hf in HfCp(NMe2)3 (which has no bond to the surface), bonded to 3 N and 5 C; counted from free HfCp(NMe2)3's Hf bonded to 3 N and 5 C; its sort is unchecked against measurements", "r²SCAN": 0.89, "HSE06": 0.9, "PBEsol": 0.86}, {"member": "amorphous InGaZnO₄ with 6.9 OH per nm²", "note": "4f7/2 of Hf in HfCp(NMe2)3, bonded to 3 N and 5 C, and to O of the surface; counted from free HfCp(NMe2)3's Hf bonded to 3 N and 5 C; its sort is unchecked against measurements", "r²SCAN": 0.42, "HSE06": 0.46, "PBEsol": 0.32}, {"member": "amorphous HfO₂ with 6.7 OH per nm²", "note": "4f7/2 of Hf in HfCp(NMe2)3, bonded to 3 N and 5 C, and to O of the surface; counted from free HfCp(NMe2)3's Hf bonded to 3 N and 5 C; its sort is unchecked against measurements", "r²SCAN": 0.17, "HSE06": 0.23, "PBEsol": 0.08}], "agreement": {"margin": 0.1, "all methods": {"on_each_member's_sign": {"agree": 2, "disagree": 0, "too_close_to_tell": 1}, "on_each_pair's_order": {"agree": 3, "disagree": 0}}, "HSE06 against r²SCAN": {"on_each_member's_sign": {"agree": 3, "disagree": 0}, "on_each_pair's_order": {"agree": 3, "disagree": 0}, "mean_difference": 0.0367, "mean_absolute_difference_as_percent_of_the_mean_size": 7.4, "mean_absolute_difference_in_changes_between_members_as_percent_of_their_mean_size": 6.9}, "PBEsol against r²SCAN": {"on_each_member's_sign": {"agree": 2, "disagree": 0, "too_close_to_tell": 1}, "on_each_pair's_order": {"agree": 3, "disagree": 0}, "mean_difference": -0.0733, "mean_absolute_difference_as_percent_of_the_mean_size": 14.9, "mean_absolute_difference_in_changes_between_members_as_percent_of_their_mean_size": 9.7}}}, {"quantity": "N 1s binding energy from the clean face's vacuum level, in eV", "methods_and_checks": ["Plane-wave PAW DFT in VASP 6.6.1, as the difference of total energies with and without a core hole, corrected on a surface for the hole's periodic images. Each functional takes the same structure, which r²SCAN+rVV10 in our DFT code relaxed, mostly from a learned potential's proposal. Each element's binding energies are tied to one measured line, so the functionals' agreement on their size shows little, and it's their changes between members that test them. The runs have a frozen core, and on our test molecules r²SCAN's 2p shifts of Al, Si, P and S were on average 6 to 7% larger than all-electron PySCF's, by up to 0.6 eV, and some metals' were off by as large a share or more. A small shift whose initial- and final-state parts nearly cancel can be off by a larger one. A member with unlike atoms of an element gives the sort that its note names. Unless the quantity names an element, that atom can be of another element from one member to the next, as the one that binds comes first. Outside metals each face has its own zero, its vacuum level, so a change of binding energy between faces includes that of their potentials, and spectra wouldn't show it as it stands. Members can differ in their site and coverage, and their own records have the known errors."], "members": [{"member": "amorphous SiO₂ with 4.1 OH per nm²", "note": "1s of N in HfCp(NMe2)3 (which has no bond to the surface), bonded to 2 C and Hf; its sort is unchecked against measurements", "r²SCAN": 403.45, "HSE06": 403.49, "PBEsol": 403.6}, {"member": "amorphous InGaZnO₄ with 6.9 OH per nm²", "note": "1s of N in HfCp(NMe2)3, bonded to 2 C and Hf, and to Ga of the surface; its sort is unchecked against measurements", "r²SCAN": 403.28, "HSE06": 403.37, "PBEsol": 403.4}, {"member": "amorphous HfO₂ with 6.7 OH per nm²", "note": "1s of N in HfCp(NMe2)3, bonded to 2 C and Hf, and to Hf of the surface; its sort is unchecked against measurements", "r²SCAN": 402.74, "HSE06": 402.86, "PBEsol": 402.86}], "agreement": {"margin": 0.1, "all methods": {"on_each_member's_sign": {"agree": 3, "disagree": 0}, "on_each_pair's_order": {"agree": 3, "disagree": 0}}, "HSE06 against r²SCAN": {"on_each_member's_sign": {"agree": 3, "disagree": 0}, "on_each_pair's_order": {"agree": 3, "disagree": 0}, "mean_difference": 0.0833, "mean_absolute_difference_as_percent_of_the_mean_size": 0.0, "mean_absolute_difference_in_changes_between_members_as_percent_of_their_mean_size": 11.3}, "PBEsol against r²SCAN": {"on_each_member's_sign": {"agree": 3, "disagree": 0}, "on_each_pair's_order": {"agree": 3, "disagree": 0}, "mean_absolute_difference_as_percent_of_the_mean_size": 0.0, "mean_absolute_difference_in_changes_between_members_as_percent_of_their_mean_size": 4.2}}}, {"quantity": "shift from free HfCp(NMe2)3's N bonded to 2 C and Hf, in eV", "methods_and_checks": ["Plane-wave PAW DFT in VASP 6.6.1, as the difference of total energies with and without a core hole, corrected on a surface for the hole's periodic images. Each functional takes the same structure, which r²SCAN+rVV10 in our DFT code relaxed, mostly from a learned potential's proposal. Each element's binding energies are tied to one measured line, so the functionals' agreement on their size shows little, and it's their changes between members that test them. The runs have a frozen core, and on our test molecules r²SCAN's 2p shifts of Al, Si, P and S were on average 6 to 7% larger than all-electron PySCF's, by up to 0.6 eV, and some metals' were off by as large a share or more. A small shift whose initial- and final-state parts nearly cancel can be off by a larger one. A member with unlike atoms of an element gives the sort that its note names. Unless the quantity names an element, that atom can be of another element from one member to the next, as the one that binds comes first. Outside metals each face has its own zero, its vacuum level, so a change of binding energy between faces includes that of their potentials, and spectra wouldn't show it as it stands. Members can differ in their site and coverage, and their own records have the known errors."], "members": [{"member": "amorphous SiO₂ with 4.1 OH per nm²", "note": "1s of N in HfCp(NMe2)3 (which has no bond to the surface), bonded to 2 C and Hf; counted from free HfCp(NMe2)3's N bonded to 2 C and Hf (the mean of 3 such atoms, at 402.88 eV in r²SCAN, which lie from 402.71 to 402.98); its sort is unchecked against measurements", "r²SCAN": 0.58, "HSE06": 0.62, "PBEsol": 0.52}, {"member": "amorphous InGaZnO₄ with 6.9 OH per nm²", "note": "1s of N in HfCp(NMe2)3, bonded to 2 C and Hf, and to Ga of the surface; counted from free HfCp(NMe2)3's N bonded to 2 C and Hf (the mean of 3 such atoms, at 402.88 eV in r²SCAN, which lie from 402.71 to 402.98); its sort is unchecked against measurements", "HSE06": 0.5, "PBEsol": 0.32}, {"member": "amorphous HfO₂ with 6.7 OH per nm²", "note": "1s of N in HfCp(NMe2)3, bonded to 2 C and Hf, and to Hf of the surface; counted from free HfCp(NMe2)3's N bonded to 2 C and Hf (the mean of 3 such atoms, at 402.88 eV in r²SCAN, which lie from 402.71 to 402.98); its sort is unchecked against measurements", "HSE06": -0.01, "PBEsol": -0.21}]}, {"quantity": "C 1s binding energy from the clean face's vacuum level, in eV", "methods_and_checks": ["Plane-wave PAW DFT in VASP 6.6.1, as the difference of total energies with and without a core hole, corrected on a surface for the hole's periodic images. Each functional takes the same structure, which r²SCAN+rVV10 in our DFT code relaxed, mostly from a learned potential's proposal. Each element's binding energies are tied to one measured line, so the functionals' agreement on their size shows little, and it's their changes between members that test them. The runs have a frozen core, and on our test molecules r²SCAN's 2p shifts of Al, Si, P and S were on average 6 to 7% larger than all-electron PySCF's, by up to 0.6 eV, and some metals' were off by as large a share or more. A small shift whose initial- and final-state parts nearly cancel can be off by a larger one. A member with unlike atoms of an element gives the sort that its note names. Unless the quantity names an element, that atom can be of another element from one member to the next, as the one that binds comes first. Outside metals each face has its own zero, its vacuum level, so a change of binding energy between faces includes that of their potentials, and spectra wouldn't show it as it stands. Members can differ in their site and coverage, and their own records have the known errors."], "members": [{"member": "amorphous SiO₂ with 4.1 OH per nm²", "note": "1s of C in HfCp(NMe2)3 (which has no bond to the surface), bonded to 3 H and N; its sort is unchecked against measurements", "r²SCAN": 290.91, "HSE06": 290.92, "PBEsol": 290.85}, {"member": "amorphous InGaZnO₄ with 6.9 OH per nm²", "note": "1s of C in HfCp(NMe2)3, bonded to 3 H and N; its sort is unchecked against measurements", "r²SCAN": 290.38, "HSE06": 290.43, "PBEsol": 290.29}, {"member": "amorphous HfO₂ with 6.7 OH per nm²", "note": "1s of C in HfCp(NMe2)3, bonded to 3 H and N; its sort is unchecked against measurements", "r²SCAN": 290.18, "HSE06": 290.24, "PBEsol": 290.14}], "agreement": {"margin": 0.1, "all methods": {"on_each_member's_sign": {"agree": 3, "disagree": 0}, "on_each_pair's_order": {"agree": 3, "disagree": 0}}, "HSE06 against r²SCAN": {"on_each_member's_sign": {"agree": 3, "disagree": 0}, "on_each_pair's_order": {"agree": 3, "disagree": 0}, "mean_difference": 0.04, "mean_absolute_difference_as_percent_of_the_mean_size": 0.0, "mean_absolute_difference_in_changes_between_members_as_percent_of_their_mean_size": 6.8}, "PBEsol against r²SCAN": {"on_each_member's_sign": {"agree": 3, "disagree": 0}, "on_each_pair's_order": {"agree": 3, "disagree": 0}, "mean_difference": -0.0633, "mean_absolute_difference_as_percent_of_the_mean_size": 0.0, "mean_absolute_difference_in_changes_between_members_as_percent_of_their_mean_size": 6.8}}}, {"quantity": "shift from free HfCp(NMe2)3's C bonded to 3 H and N, in eV", "methods_and_checks": ["Plane-wave PAW DFT in VASP 6.6.1, as the difference of total energies with and without a core hole, corrected on a surface for the hole's periodic images. Each functional takes the same structure, which r²SCAN+rVV10 in our DFT code relaxed, mostly from a learned potential's proposal. Each element's binding energies are tied to one measured line, so the functionals' agreement on their size shows little, and it's their changes between members that test them. The runs have a frozen core, and on our test molecules r²SCAN's 2p shifts of Al, Si, P and S were on average 6 to 7% larger than all-electron PySCF's, by up to 0.6 eV, and some metals' were off by as large a share or more. A small shift whose initial- and final-state parts nearly cancel can be off by a larger one. A member with unlike atoms of an element gives the sort that its note names. Unless the quantity names an element, that atom can be of another element from one member to the next, as the one that binds comes first. Outside metals each face has its own zero, its vacuum level, so a change of binding energy between faces includes that of their potentials, and spectra wouldn't show it as it stands. Members can differ in their site and coverage, and their own records have the known errors."], "members": [{"member": "amorphous SiO₂ with 4.1 OH per nm²", "note": "1s of C in HfCp(NMe2)3 (which has no bond to the surface), bonded to 3 H and N; counted from free HfCp(NMe2)3's C bonded to 3 H and N; its sort is unchecked against measurements", "r²SCAN": 0.16, "HSE06": 0.16, "PBEsol": 0.12}, {"member": "amorphous InGaZnO₄ with 6.9 OH per nm²", "note": "1s of C in HfCp(NMe2)3, bonded to 3 H and N; counted from free HfCp(NMe2)3's C bonded to 3 H and N; its sort is unchecked against measurements", "r²SCAN": -0.38, "HSE06": -0.33, "PBEsol": -0.44}, {"member": "amorphous HfO₂ with 6.7 OH per nm²", "note": "1s of C in HfCp(NMe2)3, bonded to 3 H and N; counted from free HfCp(NMe2)3's C bonded to 3 H and N; its sort is unchecked against measurements", "r²SCAN": -0.57, "HSE06": -0.53, "PBEsol": -0.59}], "agreement": {"margin": 0.1, "all methods": {"on_each_member's_sign": {"agree": 3, "disagree": 0}, "on_each_pair's_order": {"agree": 3, "disagree": 0}}, "HSE06 against r²SCAN": {"on_each_member's_sign": {"agree": 3, "disagree": 0}, "on_each_pair's_order": {"agree": 3, "disagree": 0}, "mean_difference": 0.03, "mean_absolute_difference_as_percent_of_the_mean_size": 8.1, "mean_absolute_difference_in_changes_between_members_as_percent_of_their_mean_size": 6.8}, "PBEsol against r²SCAN": {"on_each_member's_sign": {"agree": 3, "disagree": 0}, "on_each_pair's_order": {"agree": 3, "disagree": 0}, "mean_difference": -0.04, "mean_absolute_difference_as_percent_of_the_mean_size": 10.8, "mean_absolute_difference_in_changes_between_members_as_percent_of_their_mean_size": 5.5}}}, {"quantity": "shift from free HfCp(NMe2)3's C bonded to H, 2 C and Hf, in eV", "methods_and_checks": ["Plane-wave PAW DFT in VASP 6.6.1, as the difference of total energies with and without a core hole, corrected on a surface for the hole's periodic images. Each functional takes the same structure, which r²SCAN+rVV10 in our DFT code relaxed, mostly from a learned potential's proposal. Each element's binding energies are tied to one measured line, so the functionals' agreement on their size shows little, and it's their changes between members that test them. The runs have a frozen core, and on our test molecules r²SCAN's 2p shifts of Al, Si, P and S were on average 6 to 7% larger than all-electron PySCF's, by up to 0.6 eV, and some metals' were off by as large a share or more. A small shift whose initial- and final-state parts nearly cancel can be off by a larger one. A member with unlike atoms of an element gives the sort that its note names. Unless the quantity names an element, that atom can be of another element from one member to the next, as the one that binds comes first. Outside metals each face has its own zero, its vacuum level, so a change of binding energy between faces includes that of their potentials, and spectra wouldn't show it as it stands. Members can differ in their site and coverage, and their own records have the known errors."], "members": [{"member": "amorphous SiO₂ with 4.1 OH per nm²", "note": "1s of C in HfCp(NMe2)3 (which has no bond to the surface), bonded to H, 2 C and Hf; counted from free HfCp(NMe2)3's C bonded to H, 2 C and Hf; its sort is unchecked against measurements", "r²SCAN": 0.65, "HSE06": 0.66, "PBEsol": 0.61}, {"member": "amorphous InGaZnO₄ with 6.9 OH per nm²", "note": "1s of C in HfCp(NMe2)3, bonded to H, 2 C and Hf; counted from free HfCp(NMe2)3's C bonded to H, 2 C and Hf; its sort is unchecked against measurements", "HSE06": -0.36, "PBEsol": -0.49}, {"member": "amorphous HfO₂ with 6.7 OH per nm²", "note": "1s of C in HfCp(NMe2)3, bonded to H, 2 C and Hf; counted from free HfCp(NMe2)3's C bonded to H, 2 C and Hf; its sort is unchecked against measurements", "r²SCAN": -0.67, "HSE06": -0.63, "PBEsol": -0.71}]}, {"quantity": "shift from the substrate's own line, of a surface atom that the species has changed, in eV", "methods_and_checks": ["Plane-wave PAW DFT in VASP 6.6.1, as the difference of total energies with and without a core hole, corrected on a surface for the hole's periodic images. Each functional takes the same structure, which r²SCAN+rVV10 in our DFT code relaxed, mostly from a learned potential's proposal. Each element's binding energies are tied to one measured line, so the functionals' agreement on their size shows little, and it's their changes between members that test them. The runs have a frozen core, and on our test molecules r²SCAN's 2p shifts of Al, Si, P and S were on average 6 to 7% larger than all-electron PySCF's, by up to 0.6 eV, and some metals' were off by as large a share or more. A small shift whose initial- and final-state parts nearly cancel can be off by a larger one. A member with unlike atoms of an element gives the sort that its note names. Unless the quantity names an element, that atom can be of another element from one member to the next, as the one that binds comes first. Outside metals each face has its own zero, its vacuum level, so a change of binding energy between faces includes that of their potentials, and spectra wouldn't show it as it stands. Members can differ in their site and coverage, and their own records have the known errors."], "members": [{"member": "amorphous InGaZnO₄ with 6.9 OH per nm²", "note": "1s of surface O bonded to H and Ga, and to Hf of the species; its sort is unchecked against measurements", "r²SCAN": 2.01, "HSE06": 2.01, "PBEsol": 1.83}, {"member": "amorphous HfO₂ with 6.7 OH per nm²", "note": "4f7/2 of surface Hf bonded to 6 O, and to N of the species; its sort is unchecked against measurements", "r²SCAN": 0.5, "HSE06": 0.57, "PBEsol": 0.43}], "agreement": {"margin": 0.1, "all methods": {"on_each_member's_sign": {"agree": 2, "disagree": 0}, "on_each_pair's_order": {"agree": 1, "disagree": 0}}, "HSE06 against r²SCAN": {"on_each_member's_sign": {"agree": 2, "disagree": 0}, "on_each_pair's_order": {"agree": 1, "disagree": 0}, "mean_difference": 0.035, "mean_absolute_difference_as_percent_of_the_mean_size": 2.8, "mean_absolute_difference_in_changes_between_members_as_percent_of_their_mean_size": 4.6}, "PBEsol against r²SCAN": {"on_each_member's_sign": {"agree": 2, "disagree": 0}, "on_each_pair's_order": {"agree": 1, "disagree": 0}, "mean_difference": -0.125, "mean_absolute_difference_as_percent_of_the_mean_size": 10.0, "mean_absolute_difference_in_changes_between_members_as_percent_of_their_mean_size": 7.3}}}]}